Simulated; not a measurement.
{"material": "amorphous Si₁₀Te₉₀ oxide", "nominal_atomic_percent": {"O": 66.67, "Si": 3.33, "Te": 30.0}, "how_its_cells_were_made": "The learned potential PET-MAD-S 1.6 cooled 6 melts of about 100 atoms (starting temperature 2600 to 3200 K) at 58 to 70 K/ps, with its pressure corrected to DFT's, to 45% of their starting temperature, and then to 300 K in a few ps. VASP, in r²SCAN+rVV10 without spin, then relaxed each glass's atoms and volume at 0 K. Springs kept the hot anions from pairing. So fast a quench leaves more disorder than a real glass has, and the composition may really crystallise or unmix.", "cells": 6, "density": {"method": "The volume that VASP's r²SCAN+rVV10 gave after the learned potential's quench.", "known_error": "It was 4% from the measured density (root mean square) in 45 oxide glasses and dense films.", "g_per_cm3": 5.38}, "thermal_conductivity": {"method": "Calculated by the harmonic theory of Allen and Feldman, in r²SCAN+rVV10 without spin, by our plane-wave PAW DFT code. That relaxed each cell's atoms again at its volume, to 0.003 eV/Å, and found its force constants by perturbation theory, at 500 eV and Γ. They were interpolated to 4×4×4 wavevectors, with the long-ranged forces of the Born charges. A mode's diffusivity sums its couplings to the others by the heat flux, and we gave that sum's delta function a Gaussian's standard deviation of 0.92 to 0.95 meV, which is four spacings of the lower half of the modes. The modes have Bose–Einstein statistics, and the structure is frozen at every temperature. Anharmonicity, the long free paths of sound waves, any electrons' heat and a film's interfaces are left out.", "known_error": "It usually reads low, and it failed its check on films. For about 55 bulk oxide glasses at room temperature, it gave a median 0.8 of the measured value, and 0.65 to 1.1 for eight in ten. About a quarter of those were measured as diffusivities, which we multiplied by our own heat capacities. For 19 oxide and nitride films the median was 0.8 too, but that range was 0.5 to 1.6, and it predicted the changes between one laboratory's films no better than assuming none. In–Zn and In–Ga–Zn oxides read 0.45 to 0.75, and no oxide of Hf or Zr could be checked. Other temperatures are nearly unchecked, and the cold values can be much lower still, as Si₃N₄'s was at 100 K.", "numerical_tests": "In tests on three to fourteen oxide cells each, other k-points, a higher cutoff or HSE06 moved the value at 300 K by under 2%. Twice the atoms moved Al₂O₃'s by 2%, and SiO₂'s by −1 ± 8%. VASP's force constants, with our own sum, agreed within 3% in two cells.", "cautions": ["Some of these results are doubtful; see the notes after them."], "at_300_k_w_per_m_k": 0.528, "its_standard_error_over_the_cells": 0.01, "by_cell_at_300_k_w_per_m_k": {"1": 0.536, "2": 0.531, "3": 0.545, "4": 0.485, "5": 0.517, "6": 0.551}, "thermal_diffusivity_at_300_k_mm2_per_s": 0.256, "by_temperature_w_per_m_k": {"100 K": 0.312, "150 K": 0.397, "200 K": 0.455, "250 K": 0.497, "300 K": 0.528, "400 K": 0.567, "500 K": 0.589, "600 K": 0.603}, "notes_on_the_results": {"cautions": ["In cells 1, 3, 4, 5 and 6, some interpolated modes away from Γ are imaginary, and are left out."]}}, "minimum_thermal_conductivity": {"method": "Cahill and Pohl's formula, for comparison, with the speeds of sound from Voigt's averages of VASP's r²SCAN+rVV10 elastic constants. For those a learned potential proposed how the ions follow a strain.", "known_error": "For about 75 oxides and nitrides, the value at 300 K was a median 1.0 times the measured one, and 0.7 to 1.6 for eight in ten. Such cells' Young's moduli average about a fifth under the measured ones, so the speeds are probably a tenth low.", "longitudinal_and_transverse_speeds_km_per_s": [3.3, 1.84], "at_300_k_w_per_m_k": 0.6, "at_high_temperature_w_per_m_k": 0.63}, "thermodynamics": {"method": "Our harmonic sums over the same r²SCAN+rVV10 modes of our DFT code, at constant volume.", "known_error": "They weren't checked against measurements. They leave out anharmonicity, expansion, the glass transition and the configurational entropy.", "heat_capacity_j_per_g_k": {"100 K": 0.187, "150 K": 0.26, "200 K": 0.314, "250 K": 0.354, "300 K": 0.384, "400 K": 0.423, "500 K": 0.447, "600 K": 0.461}, "vibrational_entropy_at_300_k_j_per_k_and_mole_of_atoms": 23.3, "zero_point_energy_mev_per_atom": 65.0}, "vibrations": {"method": "Our sums over the same harmonic r²SCAN+rVV10 modes and Allen–Feldman diffusivities of our DFT code, with the cells pooled. A participation ratio is 1 where all atoms share a mode's energy equally.", "known_error": "They weren't checked against measurements. In four cells of various glasses, VASP's wavenumbers agreed within about 5 cm⁻¹ (root mean square). So small a cell describes the lowest band poorly, and overstates a localised mode's participation ratio.", "columns": ["per cent of the modes", "their mean diffusivity in mm²/s", "per cent of the conductivity at 300 K", "their mean participation ratio at Γ", "per cent of the infrared intensity at Γ, by the Born charges of every cell"], "by_wavenumber_per_cm": {"0 to 100": [15.3, 0.416, 32.2, 0.3, 2.2], "100 to 200": [20.2, 0.256, 25.2, 0.38, 7.9], "200 to 300": [16.9, 0.224, 17.1, 0.35, 15.4], "300 to 400": [12.1, 0.214, 10.5, 0.28, 13.6], "400 to 500": [9.0, 0.145, 4.7, 0.15, 9.7], "500 to 600": [6.8, 0.134, 2.6, 0.13, 15.3], "600 to 700": [7.5, 0.242, 4.4, 0.18, 16.9], "700 to 800": [7.5, 0.196, 2.9, 0.16, 8.1], "800 to 900": [1.9, 0.053, 0.2, 0.04, 2.7], "900 to 1000": [2.2, 0.111, 0.3, 0.05, 6.6], "1000 to 1100": [0.6, 0.035, 0.0, 0.02, 1.5], "1100 to 1200": [0.1, 0.004, 0.0, 0.02, 0.1]}}, "dielectric_response": {"method": "Perturbation theory in r²SCAN+rVV10 by our DFT code, on a shifted 2×2×2 mesh, with the ions' part from the harmonic modes at Γ. One soft mode can dominate that part in a cell, so these are medians over every cell.", "known_error": "These weren't themselves checked against measurements. In 356 oxide cells both constants were a median 2% above those of a method in VASP, whose static constant erred by about 25% against measured oxides. That one was 1.6 to 1.8 times too high for five of nine films with much La or Zr, and only 0.4 to 0.6 of the four highest measured constants, those of Nb₂O₅, SrTa₂O₆, LaLuO₃ and a bismuth borate.", "electronic_dielectric_constant": 4.48, "static_dielectric_constant": 25.6, "mean_born_charges_e": {"O": -2.2, "Si": 3.86, "Te": 4.46}}, "run_times": ["r²SCAN+rVV10 relaxation, perturbation theory with a field and Allen–Feldman sums in our DFT code, 6 runs (99 to 102 atoms): 726 to 880 s each on 16 vCPUs (AMD EPYC)."]}